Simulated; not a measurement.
{"formula": "Tl3Cr2PuTe6", "space_group": "C2/m", "property": "magnetic ground state among collinear orders", "method": {"name": "r²SCAN+rVV10", "program": "dft", "known_error": "On compounds of Ce, Yb and the actinides in our tests, it told rightly whether a magnet has a net moment or is an antiferromagnet in 29 of 41, and gave moments to 30 of 43 that have no magnetic order."}, "notes": ["The moments are spins alone, and a site's is that within a sphere whose radius is about 0.4 of its atom's shortest bond.", "A label such as Te1 counts that element's sites, in the structure's order.", "The values with spin–orbit coupling rest on a further run, with no atom moved and the spins started along c. All the others leave it out. A small change in an actinide's spin doesn't show that the coupling matters little.", "The polarisation is averaged over about 0.1 eV.", "Moments that are too large can reverse the polarisation's sign, as they do in iron.", "A partly filled 5f shell has several states in r²SCAN, and a calculation can end in one that is up to 0.1 eV per atom above the lowest, with another gap and another ranking of the magnetic orders. In our tests, r²SCAN's volumes for metals with moments on plutonium ran from 6% too small to 10% too large.", "The moments on plutonium are the spins alone, without the orbital moment, which opposes the spin and is usually as large or larger. The real moments on plutonium, and their order, may be quite different, and in many such metals they vanish. With five 5f electrons plutonium's real moment is about 1 μB at most, and with six it is zero, so a larger spin here doesn't mean a larger real moment.", "In our tests, without rVV10, r²SCAN made most magnetic metals' net moments too large, a few by over half. A weak moment can be several times too large, and even a large one may not be real.", "DFT can miss strong correlation in the 5f bands of plutonium, so the real states at the Fermi level may be quite different."], "caution": "Some of these results are doubtful; see the notes after them.", "structure": {"cell": {"a": 7.329, "b": 12.438, "c": 8.34, "beta": 106.74}, "sites": [["Tl", "2a", 0, 0, 0], ["Tl", "4g", 0, 0.3493, 0], ["Cr", "4h", 0, 0.1691, 0.5], ["Pu", "2d", 0, 0.5, 0.5], ["Te", "4i", 0.1979, 0, 0.6894], ["Te", "8j", 0.2521, 0.3182, 0.7055]], "relaxed_in": "r²SCAN+rVV10", "starting_structure": "a calculated one from the Alexandria database"}, "values": {"magnetic_order": "ferromagnetic", "kind_of_order_is_decided_in_this_method": true, "net_moment_μB_per_formula_unit": 11.07, "magnetisation_T": 0.35, "site_moments_μB": {"Cr": 3.28, "Pu": 4.98, "Te1": -0.15, "Te2": -0.14}, "spin_polarisation_at_fermi_level_percent": 82, "with_spin_orbit": {"sizes_of_spin_moments_μB": {"Cr": 3.3, "Pu": 4.76, "Te": 0.14}, "net_spin_moment_μB_per_formula_unit": 10.92}, "without_it_on_the_same_k_points": {"sizes_of_spin_moments_μB": {"Cr": 3.27, "Pu": 4.98, "Te": 0.14}, "net_spin_moment_μB_per_formula_unit": 11.0}, "list_of_orders": [{"order": "parallel spins", "energy_meV_per_magnetic_atom": 0}, {"order": "spins opposed in none of the Cr–Pu pairs at 4.11 Å, none of the Cr–Cr pairs at 4.18 Å and all at 8.34 Å", "energy_meV_per_magnetic_atom": 10.2}, {"order": "spins opposed in none of the Cr–Pu pairs at 4.11 Å, half of the Cr–Cr pairs at 4.18 Å and none at 8.34 Å", "energy_meV_per_magnetic_atom": 33}, {"order": "spins opposed in all of the Cr–Pu pairs at 4.11 Å, all of the Cr–Cr pairs at 4.18 Å and none at 8.34 Å", "energy_meV_per_magnetic_atom": 46}, {"order": "Cr opposed to Pu (spins opposed in all of the Cr–Pu pairs at 4.11 Å, none of the Cr–Cr pairs at 4.18 Å and none at 8.34 Å)", "energy_meV_per_magnetic_atom": 51}]}, "ground_state": {"method": "r²SCAN+rVV10", "program": "dft", "energy_above_hull_meV_per_atom": 39}, "notes_on_the_results": {"notes": ["By their coarse meshes of k-points, the list's energies can be several meV off.", "This is the lowest state found from 15 collinear starts. The list's distances and energies, per Cr or Pu atom, are from rougher runs with fewer k-points, on the structure relaxed from parallel spins. With the two compared states relaxed and with the full k-points, the best other state lies 11.9 meV per Cr or Pu atom higher. The list leaves out further states, from +44 up.", "Spin–orbit coupling takes the ground state's density of states at the Fermi level from 0.15 to 0.22 per eV per atom."]}}